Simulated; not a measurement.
{"formula": "Ba2H3Br", "space_group": "P-3m1", "property": "band gap under pressure", "method": {"name": "r²SCAN, from cells of slightly less and more volume with the shape and atoms relaxed, at 0 K", "program": "dft", "known_error": "In our tests of r²SCAN on nine mostly stiff crystals without moments, the gap's dE/d ln V was on average 1.0 eV from the measured one and its dE/dP 7 meV per GPa, though a soft crystal's error per GPa can be many times that."}, "notes": ["The remaining notes are on the crystal's structure and ground state.", "The gap in r²SCAN is typically 20 to 30% too narrow, by our tests."], "caution": "Some of these results are doubtful; see the notes after them.", "structure": {"cell": {"a": 4.457, "c": 7.623}, "sites": [["Ba", "2d", "1/3", "2/3", 0.1967], ["H", "1a", 0, 0, 0], ["H", "2d", "1/3", "2/3", 0.8481], ["Br", "1b", 0, 0, 0.5]], "relaxed_in": "r²SCAN", "starting_structure": "a measured one from the Crystallography Open Database"}, "values": {"gap_slope_with_pressure_meV_per_GPa": -22.3, "gap_slope_with_log_volume_eV": 0.7, "least_direct_gap_slope_with_log_volume_eV": -1.8, "hydrostatic_bulk_modulus_GPa": 31.4}, "ground_state": {"method": "r²SCAN", "program": "dft", "energy_above_hull_meV_per_atom": 0, "band_gap_eV": 2.65, "magnetic_order": "none"}, "notes_on_the_results": {"notes": ["With 2% less and more volume (steps of 0.02 in ln V), and the shape and atoms relaxed, the pressure changes by +0.66 and −0.60 GPa, which is a bulk modulus of 31.4 GPa. Each 1% of volume changes a by 0.29% and c by 0.43%.", "The r²SCAN gap changes by −14 meV when squeezed and by +14 meV when stretched, so dE/d ln V is 0.70 eV and dE/dP is −22.3 meV per GPa.", "The least direct gap changes by +36 meV when squeezed and by −36 meV when stretched, so its dE/d ln V is −1.80 eV and its dE/dP is 57.2 meV per GPa.", "A slope of under 1 eV in the volume is within the method's error, so even its sign is unsure."]}, "run_times": {"this_property": ["r²SCAN relaxation in a fixed cell, 5 runs (6 atoms, 375 k-points): from 6 s (1 step) to 12 s (5 steps) on 4 vCPUs (AMD EPYC), summing to 42 s.", "r²SCAN single point with band energies, 3 runs (6 atoms, 75 k-points, bands at 48 k-points): 7 s each on 4 vCPUs (AMD EPYC), summing to 21 s.", "Together these used 4.2 vCPU-minutes."]}}